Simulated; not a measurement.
{"series": "recombinative desorption, as the cover of the other sites changes (reaction: CH₃* + H* → CH₄(g); crystal: Si; face: (001)-2×1; at neighbouring atoms of two dimers in one row (Si–CH₃ and Ge–H))", "what_changes": "the cover of the other sites", "about": "These values are gathered from the members' own records, and the series may have further members that aren't given here. A pair of members is compared in the methods that have both. The methods disagree on it if two put it in opposite orders, each by more than any stated margin, and it's otherwise too close to tell if one is within that margin. Signs are counted likewise. A percentage is null where the mean size is within the margin. Agreement between methods doesn't show that they're right.", "quantities": [{"quantity": "the barrier from the lowest earlier minimum on the surface to the saddle, in eV", "methods_and_checks": [{"for": ["H"], "about": "Plane-wave PAW DFT on slabs in the DFT code, with no zero-point terms. A learned potential proposed the structures, r²SCAN+rVV10 converged them, and any other method is a single point on those. This sort of step missed our check against measurements. Against 6 measured barriers to the desorption of H₂ from Si, Ge and diamond, and of HCl and HBr from Ge, with zero-point terms added and the lowest of our mechanisms for each, r²SCAN+rVV10 was off by 0.33 eV on average (15% of their mean size), and too high in 4. On the same structures the error was 0.34 eV (15%) in HSE06-D3(BJ), 0.43 eV (19%) in rev-vdW-DF2, 0.49 eV (21%) in RPBE. Of 8 differences over 0.3 eV between those cases, r²SCAN+rVV10 had the right sign in 8, and was off by 0.63 eV (39%) on average. Most of the references rest on desorption peaks with an assumed prefactor, and are uncertain by about 15%. The largest misses, on diamond, are each for one mechanism. RPBE has no dispersion term, so can put a state that dispersion binds, as it does a large adsorbed molecule, far too high. The methods' agreement is therefore also counted without it. A value “on a cluster” is a hybrid's on the slab, corrected to the named method on a cluster that is cut from it, and so isn't independent of that hybrid's."}, {"for": ["none"], "about": "Plane-wave PAW DFT on slabs in the DFT code, with no zero-point terms. A learned potential proposed the structures, r²SCAN+rVV10 converged them, and any other method is a single point on those. This sort of step missed our check against measurements. Against 6 measured barriers to the desorption of H₂ from Si, Ge and diamond, and of HCl and HBr from Ge, with zero-point terms added and the lowest of our mechanisms for each, r²SCAN+rVV10 was off by 0.33 eV on average (15% of their mean size), and too high in 4. On the same structures the error was 0.34 eV (15%) in HSE06-D3(BJ), 0.43 eV (19%) in rev-vdW-DF2, 0.49 eV (21%) in RPBE. Of 8 differences over 0.3 eV between those cases, r²SCAN+rVV10 had the right sign in 8, and was off by 0.63 eV (39%) on average. Most of the references rest on desorption peaks with an assumed prefactor, and are uncertain by about 15%. The largest misses, on diamond, are each for one mechanism. RPBE has no dispersion term, so can put a state that dispersion binds, as it does a large adsorbed molecule, far too high. The methods' agreement is therefore also counted without it."}], "members": [{"member": "H", "note": "Its own record lists a doubt.", "r²SCAN+rVV10": 2.76, "CCSD(T) on a cluster": 3.08, "HSE06-D3(BJ)": 2.8, "rev-vdW-DF2": 2.53, "RPBE": 2.58, "ωB97M-V on a cluster": 3.09}, {"member": "none", "r²SCAN+rVV10": 2.59, "HSE06-D3(BJ)": 2.59, "rev-vdW-DF2": 2.18, "RPBE": 2.26}], "agreement": {"margin": 0.03, "all methods but CCSD(T) on a cluster and RPBE and ωB97M-V on a cluster": {"on_each_member's_sign": {"agree": 2, "disagree": 0}, "on_each_pair's_order": {"agree": 1, "disagree": 0}}, "all methods": {"on_each_member's_sign": {"agree": 2, "disagree": 0}, "on_each_pair's_order": {"agree": 1, "disagree": 0}}, "HSE06-D3(BJ) against r²SCAN+rVV10": {"on_each_member's_sign": {"agree": 2, "disagree": 0}, "on_each_pair's_order": {"agree": 1, "disagree": 0}, "mean_difference": 0.02, "mean_absolute_difference_as_percent_of_the_mean_size": 0.7, "mean_absolute_difference_in_changes_between_members_as_percent_of_their_mean_size": 23.5}, "rev-vdW-DF2 against r²SCAN+rVV10": {"on_each_member's_sign": {"agree": 2, "disagree": 0}, "on_each_pair's_order": {"agree": 1, "disagree": 0}, "mean_difference": -0.32, "mean_absolute_difference_as_percent_of_the_mean_size": 12.0, "mean_absolute_difference_in_changes_between_members_as_percent_of_their_mean_size": 105.9}, "RPBE against r²SCAN+rVV10": {"on_each_member's_sign": {"agree": 2, "disagree": 0}, "on_each_pair's_order": {"agree": 1, "disagree": 0}, "mean_difference": -0.255, "mean_absolute_difference_as_percent_of_the_mean_size": 9.5, "mean_absolute_difference_in_changes_between_members_as_percent_of_their_mean_size": 88.2}}}, {"quantity": "the largest rise on the whole way from the reactants to the products, any desorption included, in eV", "methods_and_checks": [{"for": ["H"], "about": "Plane-wave PAW DFT on slabs in the DFT code, with no zero-point terms. A learned potential proposed the structures, r²SCAN+rVV10 converged them, and any other method is a single point on those. This sort of step missed our check against measurements. Against 6 measured barriers to the desorption of H₂ from Si, Ge and diamond, and of HCl and HBr from Ge, with zero-point terms added and the lowest of our mechanisms for each, r²SCAN+rVV10 was off by 0.33 eV on average (15% of their mean size), and too high in 4. On the same structures the error was 0.34 eV (15%) in HSE06-D3(BJ), 0.43 eV (19%) in rev-vdW-DF2, 0.49 eV (21%) in RPBE. Of 8 differences over 0.3 eV between those cases, r²SCAN+rVV10 had the right sign in 8, and was off by 0.63 eV (39%) on average. Most of the references rest on desorption peaks with an assumed prefactor, and are uncertain by about 15%. The largest misses, on diamond, are each for one mechanism. RPBE has no dispersion term, so can put a state that dispersion binds, as it does a large adsorbed molecule, far too high. The methods' agreement is therefore also counted without it. A value “on a cluster” is a hybrid's on the slab, corrected to the named method on a cluster that is cut from it, and so isn't independent of that hybrid's."}, {"for": ["none"], "about": "Plane-wave PAW DFT on slabs in the DFT code, with no zero-point terms. A learned potential proposed the structures, r²SCAN+rVV10 converged them, and any other method is a single point on those. This sort of step missed our check against measurements. Against 6 measured barriers to the desorption of H₂ from Si, Ge and diamond, and of HCl and HBr from Ge, with zero-point terms added and the lowest of our mechanisms for each, r²SCAN+rVV10 was off by 0.33 eV on average (15% of their mean size), and too high in 4. On the same structures the error was 0.34 eV (15%) in HSE06-D3(BJ), 0.43 eV (19%) in rev-vdW-DF2, 0.49 eV (21%) in RPBE. Of 8 differences over 0.3 eV between those cases, r²SCAN+rVV10 had the right sign in 8, and was off by 0.63 eV (39%) on average. Most of the references rest on desorption peaks with an assumed prefactor, and are uncertain by about 15%. The largest misses, on diamond, are each for one mechanism. RPBE has no dispersion term, so can put a state that dispersion binds, as it does a large adsorbed molecule, far too high. The methods' agreement is therefore also counted without it."}], "members": [{"member": "H", "note": "Its own record lists a doubt.", "r²SCAN+rVV10": 2.76, "CCSD(T) on a cluster": 3.08, "HSE06-D3(BJ)": 2.8, "rev-vdW-DF2": 2.53, "RPBE": 2.58, "ωB97M-V on a cluster": 3.09}, {"member": "none", "r²SCAN+rVV10": 2.59, "HSE06-D3(BJ)": 2.59, "rev-vdW-DF2": 2.18, "RPBE": 2.26}], "agreement": {"margin": 0.03, "all methods but CCSD(T) on a cluster and RPBE and ωB97M-V on a cluster": {"on_each_member's_sign": {"agree": 2, "disagree": 0}, "on_each_pair's_order": {"agree": 1, "disagree": 0}}, "all methods": {"on_each_member's_sign": {"agree": 2, "disagree": 0}, "on_each_pair's_order": {"agree": 1, "disagree": 0}}, "HSE06-D3(BJ) against r²SCAN+rVV10": {"on_each_member's_sign": {"agree": 2, "disagree": 0}, "on_each_pair's_order": {"agree": 1, "disagree": 0}, "mean_difference": 0.02, "mean_absolute_difference_as_percent_of_the_mean_size": 0.7, "mean_absolute_difference_in_changes_between_members_as_percent_of_their_mean_size": 23.5}, "rev-vdW-DF2 against r²SCAN+rVV10": {"on_each_member's_sign": {"agree": 2, "disagree": 0}, "on_each_pair's_order": {"agree": 1, "disagree": 0}, "mean_difference": -0.32, "mean_absolute_difference_as_percent_of_the_mean_size": 12.0, "mean_absolute_difference_in_changes_between_members_as_percent_of_their_mean_size": 105.9}, "RPBE against r²SCAN+rVV10": {"on_each_member's_sign": {"agree": 2, "disagree": 0}, "on_each_pair's_order": {"agree": 1, "disagree": 0}, "mean_difference": -0.255, "mean_absolute_difference_as_percent_of_the_mean_size": 9.5, "mean_absolute_difference_in_changes_between_members_as_percent_of_their_mean_size": 88.2}}}, {"quantity": "the reaction energy, in eV", "methods_and_checks": [{"for": ["H"], "about": "Plane-wave PAW DFT on slabs in the DFT code, with no zero-point terms. A learned potential proposed the structures, r²SCAN+rVV10 converged them, and any other method is a single point on those. This sort of step missed our check against measurements. Against 6 measured barriers to the desorption of H₂ from Si, Ge and diamond, and of HCl and HBr from Ge, with zero-point terms added and the lowest of our mechanisms for each, r²SCAN+rVV10 was off by 0.33 eV on average (15% of their mean size), and too high in 4. On the same structures the error was 0.34 eV (15%) in HSE06-D3(BJ), 0.43 eV (19%) in rev-vdW-DF2, 0.49 eV (21%) in RPBE. Of 8 differences over 0.3 eV between those cases, r²SCAN+rVV10 had the right sign in 8, and was off by 0.63 eV (39%) on average. Most of the references rest on desorption peaks with an assumed prefactor, and are uncertain by about 15%. The largest misses, on diamond, are each for one mechanism. RPBE has no dispersion term, so can put a state that dispersion binds, as it does a large adsorbed molecule, far too high. The methods' agreement is therefore also counted without it. A value “on a cluster” is a hybrid's on the slab, corrected to the named method on a cluster that is cut from it, and so isn't independent of that hybrid's."}, {"for": ["none"], "about": "Plane-wave PAW DFT on slabs in the DFT code, with no zero-point terms. A learned potential proposed the structures, r²SCAN+rVV10 converged them, and any other method is a single point on those. This sort of step missed our check against measurements. Against 6 measured barriers to the desorption of H₂ from Si, Ge and diamond, and of HCl and HBr from Ge, with zero-point terms added and the lowest of our mechanisms for each, r²SCAN+rVV10 was off by 0.33 eV on average (15% of their mean size), and too high in 4. On the same structures the error was 0.34 eV (15%) in HSE06-D3(BJ), 0.43 eV (19%) in rev-vdW-DF2, 0.49 eV (21%) in RPBE. Of 8 differences over 0.3 eV between those cases, r²SCAN+rVV10 had the right sign in 8, and was off by 0.63 eV (39%) on average. Most of the references rest on desorption peaks with an assumed prefactor, and are uncertain by about 15%. The largest misses, on diamond, are each for one mechanism. RPBE has no dispersion term, so can put a state that dispersion binds, as it does a large adsorbed molecule, far too high. The methods' agreement is therefore also counted without it."}], "members": [{"member": "H", "note": "Its own record lists a doubt.", "r²SCAN+rVV10": 1.79, "HSE06-D3(BJ)": 1.82, "rev-vdW-DF2": 1.71, "RPBE": 1.35}, {"member": "none", "r²SCAN+rVV10": 1.32, "HSE06-D3(BJ)": 1.23, "rev-vdW-DF2": 0.84, "RPBE": 0.49}], "agreement": {"margin": 0.03, "all methods but RPBE": {"on_each_member's_sign": {"agree": 2, "disagree": 0}, "on_each_pair's_order": {"agree": 1, "disagree": 0}}, "all methods": {"on_each_member's_sign": {"agree": 2, "disagree": 0}, "on_each_pair's_order": {"agree": 1, "disagree": 0}}, "HSE06-D3(BJ) against r²SCAN+rVV10": {"on_each_member's_sign": {"agree": 2, "disagree": 0}, "on_each_pair's_order": {"agree": 1, "disagree": 0}, "mean_difference": -0.03, "mean_absolute_difference_as_percent_of_the_mean_size": 3.9, "mean_absolute_difference_in_changes_between_members_as_percent_of_their_mean_size": 25.5}, "rev-vdW-DF2 against r²SCAN+rVV10": {"on_each_member's_sign": {"agree": 2, "disagree": 0}, "on_each_pair's_order": {"agree": 1, "disagree": 0}, "mean_difference": -0.28, "mean_absolute_difference_as_percent_of_the_mean_size": 18.0, "mean_absolute_difference_in_changes_between_members_as_percent_of_their_mean_size": 85.1}, "RPBE against r²SCAN+rVV10": {"on_each_member's_sign": {"agree": 2, "disagree": 0}, "on_each_pair's_order": {"agree": 1, "disagree": 0}, "mean_difference": -0.635, "mean_absolute_difference_as_percent_of_the_mean_size": 40.8, "mean_absolute_difference_in_changes_between_members_as_percent_of_their_mean_size": 83.0}}}]}